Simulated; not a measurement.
{"formula": "V3Mo6Cr2", "space_group": "C2/m", "property": "plasma frequency and Fermi velocity", "method": {"name": "r²SCAN", "program": "The DFT code and BoltzTraP2 26.3.1", "known_error": "In our tests on 28 metals, its plasma frequencies missed the measured ones by 13% in the median and were mostly too high, most of all in the magnets Fe and FeSn, at 1.7 and 2.6 times the measured."}, "notes": ["BoltzTraP2 interpolated the bands from 11187 irreducible k-points. The sums over the Fermi surface are at 300 K, without spin–orbit coupling. The plasma frequency is Drude's, unscreened. All electrons are taken to have one mean free path λ, which isn't calculated. Correlations that make electrons heavier are left out.", "These are the figures of the magnetic order that is given, and can change much with that order.", "The remaining notes are on the crystal's structure and ground state.", "r²SCAN puts the magnetic metals Cr, Fe and Co too low in energy beside many of their compounds, so one that has been made can seem unstable, most of all where that element is among its competing phases.", "r²SCAN can give a metal moments that are too large, or that the real one lacks, and can choose the wrong order."], "structure": {"cell": {"a": 27.618, "b": 4.334, "c": 2.669, "beta": 93.77}, "sites": [["V", "2a", 0, 0, 0], ["V", "4i", 0.1806, 0, 0.4564], ["Mo", "4i", 0.089, 0, 0.7357], ["Mo", "4i", 0.2731, 0, 0.1784], ["Mo", "4i", 0.3648, 0, 0.9125], ["Cr", "4i", 0.4575, 0, 0.6346]], "relaxed_in": "r²SCAN", "starting_structure": "a calculated one from the Alexandria database"}, "values": {"plasma_frequency_eV": 4.13, "rms_fermi_velocity_1e5_m_per_s": 3.86, "resistivity_times_mean_free_path_1e-16_ohm_m2": 13.0, "lowest_plasma_frequency_eV": 3.46, "highest_plasma_frequency_eV": 4.86, "resistivity_times_mean_free_path_along_best_axis_1e-16_ohm_m2": 10.5, "resistivity_times_mean_free_path_along_worst_axis_1e-16_ohm_m2": 17.7}, "ground_state": {"method": "r²SCAN", "program": "dft", "energy_above_hull_meV_per_atom": 75, "magnetic_order": "antiferromagnetic"}, "notes_on_the_results": {"notes": ["The plasma frequency is 4.86 eV along c, 3.93 along b and 3.46 normal to the bc plane, with a root mean square of 4.13. On their own k-mesh, these sums have 0.63 states per eV and atom at the Fermi level.", "The resistivity times λ is 10.5 × 10⁻¹⁶ Ω m² at 2° from c, 12.8 along b and 17.7 at 2° from the normal to the bc plane, with a harmonic mean of 13.0."]}, "run_times": {"this_property": ["r²SCAN single point with band energies, 69 runs (22 atoms, 324 k-points, spin-polarised): from 66 s (bands at 82 k-points) to 2.1 min (bands at 302 k-points) on 16 vCPUs (AMD EPYC), summing to 1.9 h.", "BoltzTraP2, band interpolation and Boltzmann transport, 4 runs (22 atoms): from 5 s (30 bands, 82 irreducible k-points) to 15 s (28 bands, 1,411 irreducible k-points) on 4 vCPUs (Intel Xeon), summing to 33 s.", "BoltzTraP2, band interpolation and Boltzmann transport, 2 runs (22 atoms, 30 bands): 50 s (3,956 irreducible k-points) and 6.5 min (11,187 irreducible k-points) on 32 vCPUs (Intel Xeon).", "Together these used 35 vCPU-hours."]}}